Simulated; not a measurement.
{"formula": "V3TeI4Cl3", "space_group": "Cm", "property": "orbital make-up of the electronic states", "method": {"name": "r²SCAN+U+rVV10 (U = 1 eV on V), with Löwdin's projections of the states", "program": "our DFT code", "known_error": "In our tests on eleven compounds of Cr to Ni, VASP's U, which acts on other orbitals than our DFT code's, gave the d states 1 to 9 points more of the valence edge, in one made the lowest empty state another band's, and moved the d states' centre up by up to 0.4 eV and the anion's p down by up to 0.6 in the five where those were compared, while another choice of orbitals often changes a share by 10 to 60% of itself."}, "notes": ["Our DFT code projects the states on free atoms' orbitals, made orthogonal by Löwdin's method, and our own script averages over energy, so counts and shares are approximate.", "A shell's centre is the mean energy of the middle 80% of its filled states, over all its element's atoms, and its marks are the means around their 10% and 90% points. Its count includes its share of the bonds, so a formally empty shell has one too.", "Energies are from the valence-band top, and states are counted down to −17 eV. A shell may have gaps between its marks, so its centre is a mean and needn't be a level. Weight in a distant band can pull a mark far out, and the centre too.", "The U lowers the filled states of the shell that it acts on and raises the empty ones, so these figures depend on its size.", "The shares of the highest filled and the lowest empty state are means over any states that are degenerate with them. Those within 0.3 eV can differ, since a flatter band nearby can outweigh that state.", "The rest of the states lies in shells that aren't named, such as most elements' outer s, or in no orbital, as between the atoms. Most metals' empty p shells aren't projected on, so their neighbours' counts and shares take in part of that weight.", "These states are calculated without spin–orbit coupling, which would split I 5p and Te 5p, and could mix or swap the make-up of the band edges.", "The remaining notes are on the crystal's structure and ground state.", "The ground state's two gaps alone don't show whether spin–orbit coupling has inverted the bands.", "In our tests on five chlorides and bromides, the gap in r²SCAN with a U was up to 1.5 eV too narrow.", "With spin–orbit coupling a gap in r²SCAN+U+rVV10 is usually too narrow, unless the bands are inverted, so it needn't be nearer the real one than the gap without.", "r²SCAN+U+rVV10 can choose the wrong magnetic order, or give one to a crystal that really has none.", "With a U, an order of the d orbitals can distort a crystal far more than it really does."], "caution": "The crystal's structure or ground state is in some doubt; see the notes after the results.", "structure": {"cell": {"a": 13.239, "b": 7.594, "c": 6.43, "beta": 91.08}, "sites": [["V", "2a", 0, 0, 0], ["V", "4b", 0.2272, 0.2217, 0.9991], ["Te", "2a", 0.1557, 0, 0.708], ["I", "2a", 0.6515, 0, 0.7543], ["I", "2a", 0.8218, 0, 0.24], ["I", "4b", 0.4053, 0.2478, 0.7646], ["Cl", "2a", 0.3059, 0, 0.2166], ["Cl", "4b", 0.0782, 0.2244, 0.2079]], "relaxed_in": "r²SCAN+U+rVV10 (U = 1 eV on V)", "starting_structure": "a calculated one, made by putting other elements into a structure from the Materials Project or the Crystallography Open Database and relaxing it with the learned potential PET-OMat"}, "values": {"filled_shells": {"V 3d": {"electrons_per_atom": 3.6, "centre_eV": -1.91, "lower_mark_eV": -4.5, "upper_mark_eV": -0.5}, "Te 5s": {"electrons_per_atom": 1.9, "centre_eV": -10.69, "lower_mark_eV": -11.0, "upper_mark_eV": -8.0}, "Te 5p": {"electrons_per_atom": 4.3, "centre_eV": -2.12, "lower_mark_eV": -4.3, "upper_mark_eV": -0.8}, "I 5p": {"electrons_per_atom": 5.3, "centre_eV": -2.32, "lower_mark_eV": -4.1, "upper_mark_eV": -0.6}, "Cl 3p": {"electrons_per_atom": 5.5, "centre_eV": -3.78, "lower_mark_eV": -4.9, "upper_mark_eV": -1.9}}, "shares_within_0.3_eV_of_the_valence_band_top_percent": {"I 5p": 62, "V 3d": 29, "Cl 3p": 5, "Te 5p": 3, "the rest": 1}, "shares_within_0.3_eV_of_the_conduction_band_bottom_percent": {"V 3d": 69, "I 5p": 12, "Te 5p": 11, "Cl 3p": 5, "the rest": 2}, "shares_of_the_highest_filled_state_percent": {"I 5p": 75, "V 3d": 19, "Cl 3p": 5, "the rest": 1}, "shares_of_the_lowest_empty_state_percent": {"V 3d": 83, "Cl 3p": 7, "I 5p": 6, "Te 5p": 2, "the rest": 1}, "other_spins_edge_below_the_valence_band_top_eV": 0.06, "other_spins_edge_above_the_conduction_band_bottom_eV": 1.53, "top_and_bottom_have_opposite_spins": false}, "ground_state": {"method": "r²SCAN+U+rVV10", "program": "our DFT code", "energy_above_hull_meV_per_atom": 160, "magnetic_order": "ferromagnetic"}, "notes_on_the_results": {"notes": ["The remaining notes are on the crystal's structure and ground state.", "The crystal's relaxation began in space group P3m1 with 11 atoms in the primitive cell, and didn't keep that symmetry.", "The electrons with a U may settle in several states, and this is the lowest that a search found in this cell."]}, "run_times": {"this_property": ["Our DFT code, r²SCAN+U+rVV10 single point with density of states (11 atoms, 5×5×5 k-mesh, 9×9×9 k-mesh for the density of states, spin-polarised): 1.7 min on 16 vCPUs (AMD EPYC)."]}}